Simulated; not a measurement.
{"formula": "C8H34Co4N4O18P6", "space_group": "P-1", "property": "relaxed structure and formation energy", "method": {"name": "r²SCAN+rVV10", "program": "dft", "known_error": "On molecular and organic crystals with hydrogen in our tests, none with a Hubbard U, it put 14 formation energies 0.1 eV per atom below their measured enthalpies, and made volumes 5% too small, on average. Its competing phases and elements may have used any of our builds. Put on one zero, their energies agreed within 0.13 meV per atom in nine of ten, but about one magnetic run in fifty ended in another state."}, "notes": ["The hull is built from a list of measured and predicted phases of these elements, in the same method. Most of those were relaxed by a learned potential and then loosely by DFT, which in a few left the potential's cell as it was.", "In our tests the cohesive energies of 22 transition metals missed by 0.4 eV per atom on average, and a compound carries its elements' errors in proportion.", "The formation energy leaves out zero-point energy, which matters with so much hydrogen, and in our tests those of compounds rich in N–H bonds lay 0.06 to 0.19 eV per atom below their measured enthalpies.", "An organic compound can lie far above the hull and still keep, since its bonds change only over high barriers.", "The groups are judged by their atoms' distances, and leave out bonds to metals.", "A label such as N1 counts that element's sites, in the structure's order.", "Our list of phases has no other structure of this formula, so none was compared.", "Without a U, the gap in r²SCAN+rVV10 of a compound with moments on an open d shell can be several times too narrow.", "r²SCAN+rVV10 can choose the wrong magnetic order, or give one to a crystal that really has none."], "caution": "Some of these results are doubtful; see the notes after them.", "values": {"formation_energy_eV_per_atom": -0.883, "energy_above_hull_meV_per_atom": 114, "cohesive_energy_eV_per_atom": 4.3, "band_gap_eV": 2.35, "gap_is_direct": true, "least_direct_gap_eV": 2.35, "density_g_per_cm3": 2.11, "volume_Å3_per_atom": 9.54, "magnetic_order": "antiferromagnetic", "kind_of_order_is_decided_in_this_method": false, "net_moment_μB_per_formula_unit": 0.0, "covalent_groups_of_non_metals_per_formula_unit": {"C2H8N": 2, "C4H12N2": 1, "HPO3": 6}, "dimensions_of_bonding": 2, "is_polar": false, "nearest_neighbours_Å": {"N–H": 1.03, "H–C": 1.09, "H–P": 1.41, "P–O": 1.52, "Co–O": 1.93}, "neighbours": {"N1 and N2": "2 H at 1.03 to 1.06 Å (106 to 107° apart) and 2 C at 1.48 to 1.49 Å (C–N–C 111 to 114°)", "H1 and H10": "1 N at 1.05 to 1.06 Å, facing 1 O at 1.61 to 1.70 Å (N–H···O 166 to 169°)", "H2, H4, H5, H6, H11, H12, H13, H14, H16 and H17": "1 C at 1.09 Å", "H3, H7 and H8": "1 P at 1.41 Å", "H9 and H15": "1 N at 1.03 to 1.04 Å, facing 1 O at 1.80 to 1.86 Å (N–H···O 150 to 159°)", "Co1 and Co2": "4 O at 1.93 to 1.96 Å [CoO₄ tetrahedron, angles 91 to 124°]", "C1 and C2": "3 H at 1.09 Å and 1 N at 1.48 Å", "C3 and C4": "2 H at 1.09 Å (109 to 110° apart), 1 N at 1.49 Å and 1 C at 1.51 Å (N–C–C 111°)", "P1, P2 and P3": "1 H at 1.41 Å and 3 O at 1.52 to 1.54 Å", "O1": "1 P at 1.52 Å", "O2, O3, O4, O5, O6, O7, O8 and O9": "1 P at 1.52 to 1.54 Å and 1 Co at 1.93 to 1.96 Å (P–O–Co 122 to 142°)"}, "shortest_distances_of_other_pairs_Å": {"Co–Co": 3.88}, "lowest_mixture_of_other_formulas": [{"formula": "NH4H2PO4", "space_group": "Fdd2", "share_of_atoms": 0.649, "formation_energy_eV_per_atom": -1.296, "structure_is_from": "the Materials Project"}, {"formula": "CH4", "space_group": "I-43m", "share_of_atoms": 0.169, "formation_energy_eV_per_atom": -0.258, "structure_is_from": "the Materials Project"}, {"formula": "C", "share_of_atoms": 0.074}, {"formula": "Co2P", "space_group": "Fm-3m", "share_of_atoms": 0.058, "formation_energy_eV_per_atom": -0.465, "structure_is_by_analogy": true}, {"formula": "Co2P2O7", "space_group": "P2_1/c", "share_of_atoms": 0.043, "formation_energy_eV_per_atom": -2.029, "structure_is_from": "the Materials Project"}, {"formula": "Co", "share_of_atoms": 0.008}], "energy_above_that_mixture_meV_per_atom": 114}, "measured": ["Measured at an unlisted temperature: a = 7.718 Å, b = 8.840 Å, c = 12.151 Å, α = 76.06°, β = 77.94° and γ = 68.70° (Liu et al., CrystEngComm, 2009; COD 7211618). The relaxed volume is 5.0% smaller. In the measured cell, the relaxed fractional coordinates put every atom but H within 0.25 Å of its measured place, and every H within 0.30 Å. A measured place of H is often rough, above all where it was found with X-rays, which hardly see H and put it too near the atom that it is bonded to.", "Measured: volume 10.04 Å³/atom (293 K, diffraction)."], "structure": {"cell": {"a": 7.608, "b": 8.712, "c": 11.851, "alpha": 75.55, "beta": 78.46, "gamma": 69.29}, "sites": [["N", "2i", 0.0527, 0.2241, 0.1778], ["N", "2i", 0.325, 0.013, 0.4637], ["H", "2i", 0.0228, 0.2363, 0.2658], ["H", "2i", 0.0263, 0.9935, 0.7764], ["H", "2i", 0.0591, 0.6279, 0.4452], ["H", "2i", 0.0788, 0.6808, 0.9764], ["H", "2i", 0.1124, 0.03, 0.0852], ["H", "2i", 0.123, 0.5328, 0.8849], ["H", "2i", 0.1456, 0.5309, 0.2588], ["H", "2i", 0.1326, 0.2248, 0.8168], ["H", "2i", 0.17, 0.2611, 0.1426], ["H", "2i", 0.1816, 0.0826, 0.4532], ["H", "2i", 0.2224, 0.9712, 0.2153], ["H", "2i", 0.2365, 0.6888, 0.8434], ["H", "2i", 0.2689, 0.8868, 0.6348], ["H", "2i", 0.2956, 0.086, 0.6236], ["H", "2i", 0.3529, 0.9028, 0.4347], ["H", "2i", 0.3905, 0.236, 0.4233], ["H", "2i", 0.4262, 0.1393, 0.3017], ["Co", "2i", 0.4653, 0.388, 0.6623], ["Co", "2i", 0.4752, 0.7623, 0.9857], ["C", "2i", 0.0934, 0.0452, 0.1756], ["C", "2i", 0.1075, 0.6615, 0.8865], ["C", "2i", 0.3505, 0.9699, 0.5901], ["C", "2i", 0.4431, 0.1165, 0.394], ["P", "2i", 0.1554, 0.6514, 0.5262], ["P", "2i", 0.3198, 0.5141, 0.1866], ["P", "2i", 0.3131, 0.1352, 0.8524], ["O", "2i", 0.0195, 0.7931, 0.585], ["O", "2i", 0.2144, 0.4849, 0.6125], ["O", "2i", 0.2975, 0.6844, 0.1059], ["O", "2i", 0.3277, 0.6994, 0.456], ["O", "2i", 0.3209, 0.205, 0.9568], ["O", "2i", 0.3221, 0.9522, 0.8835], ["O", "2i", 0.3435, 0.3753, 0.1219], ["O", "2i", 0.475, 0.4633, 0.2659], ["O", "2i", 0.4599, 0.1659, 0.7478]], "relaxed_in": "r²SCAN+rVV10", "before_relaxation": {"source": "a measured one from the Crystallography Open Database", "space_group": "P-1", "cell": {"a": 7.718, "b": 8.84, "c": 12.151, "alpha": 76.06, "beta": 77.94, "gamma": 68.7}, "sites": [["N", "2i", 0.0485, 0.224, 0.1834], ["N", "2i", 0.3275, 0.0235, 0.4609], ["H", "2i", 0.012, 0.239, 0.26], ["H", "2i", 0.0202, 0.9823, 0.7882], ["H", "2i", 0.076, 0.623, 0.453], ["H", "2i", 0.0791, 0.6704, 0.9567], ["H", "2i", 0.1205, 0.0347, 0.0997], ["H", "2i", 0.1262, 0.5506, 0.8701], ["H", "2i", 0.142, 0.56, 0.241], ["H", "2i", 0.148, 0.218, 0.823], ["H", "2i", 0.156, 0.26, 0.157], ["H", "2i", 0.191, 0.093, 0.449], ["H", "2i", 0.1918, 0.9812, 0.2195], ["H", "2i", 0.2197, 0.6882, 0.8446], ["H", "2i", 0.2628, 0.9222, 0.6256], ["H", "2i", 0.3043, 0.087, 0.614], ["H", "2i", 0.339, 0.93, 0.444], ["H", "2i", 0.4202, 0.2193, 0.4175], ["H", "2i", 0.447, 0.1319, 0.314], ["Co", "2i", 0.4763, 0.3819, 0.6635], ["Co", "2i", 0.4843, 0.7607, 0.9792], ["C", "2i", 0.0887, 0.0491, 0.1781], ["C", "2i", 0.1076, 0.6614, 0.8772], ["C", "2i", 0.3443, 0.985, 0.5847], ["C", "2i", 0.4563, 0.1128, 0.3949], ["P", "2i", 0.1632, 0.6519, 0.5262], ["P", "2i", 0.3159, 0.5199, 0.1806], ["P", "2i", 0.3185, 0.1371, 0.8557], ["O", "2i", 0.0186, 0.7869, 0.5839], ["O", "2i", 0.2355, 0.494, 0.6091], ["O", "2i", 0.3122, 0.6702, 0.0897], ["O", "2i", 0.3208, 0.7108, 0.4536], ["O", "2i", 0.3241, 0.2083, 0.9558], ["O", "2i", 0.336, 0.9573, 0.8856], ["O", "2i", 0.3409, 0.3685, 0.1337], ["O", "2i", 0.4541, 0.4818, 0.2631], ["O", "2i", 0.4566, 0.1707, 0.7518]]}}, "notes_on_the_results": {"notes": ["DFT reaches this structure both by itself and after a learned potential has taken the relaxation's first steps. No distortion of lower symmetry was looked for, except any that an order of spins or orbitals brings, so the crystal may be unstable against one.", "The formula unit of a net moment is C4H17Co2N2O9P3.", "The lowest orders that were compared lie within 1 meV per magnetic atom of each other, so in this method the crystal would order only below about 10 K, if at all, unless other pairs of spins couple more strongly.", "Through its 4 O, each Co shares corners with 4 P. Through its 3 O, P1 shares corners with 2 Co. Through their 3 O, P2 and P3 each share corners with 3 Co. That count leaves out N and C.", "The strongest bonds, judged by their lengths, form layers and separate C₄H₁₂N₂ and C₂H₈N groups, and the shortest contact between those is H–O at 1.61 Å. Between atoms other than H it is N–O at 2.65 Å.", "The formation energy is relative to N₂ molecules, H₂ molecules, ferromagnetic fcc Co (lower in r²SCAN+rVV10 than its usual form), graphite, black P (measured enthalpies usually start from red P or else from white P, which lies higher) and O₂ molecules.", "The Co₂P in the mixture lies 40 meV per atom below a measured form, which is in space group Pnma (COD 9009202).", "The relaxed crystal is itself among the listed phases, and the Materials Project or the COD lists a sample in its space group.", "The magnetic order is undecided, since the lowest states are too close to rank with confidence.", "The gap depends on the order: in r²SCAN+rVV10 and on the same k-points, another state, with a net moment of 3.0 μB per formula unit, has a gap that is 0.09 eV narrower.", "The band gap is direct, at the zone-boundary point k = (0.5, 0.5, 0.5). The conduction bands are as low at the zone-boundary point k = (0.5, 0, 0.5), to within 0.01 eV. Here k is in the reciprocal axes of the conventional cell."]}, "run_times": {"relaxation_and_ground_state": ["The learned potential PET-OMat, first guess at the structure, which DFT may not use (74 atoms): 47 s on 4 vCPUs (AMD EPYC).", "r²SCAN+rVV10 single point, 44 runs: from 10 s (74 atoms, 12 k-points, light settings) to 31 s (148 atoms, 6 k-points, spin-polarised, light settings) on 16 vCPUs (AMD EPYC), summing to 15 min.", "r²SCAN+rVV10 relaxation, 7 runs (74 atoms, spin-polarised): from 32 s (18 k-points, 2 steps) to 2.1 min (60 k-points, 2 steps) on 16 vCPUs (AMD EPYC), summing to 9.1 min.", "r²SCAN+rVV10 single point with band energies, 2 runs (74 atoms, 60 k-points, spin-polarised): 3.2 min (bands at 45 k-points) and 5.7 min (bands at 96 k-points) on 16 vCPUs (AMD EPYC).", "Together these used 8.8 vCPU-hours."]}}